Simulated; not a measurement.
{"formula": "NaTlCuBr3", "space_group": "P2_1/m", "property": "spin–orbit splittings at the band edges", "method": {"name": "r²SCAN with spin–orbit coupling", "program": "dft", "known_error": "In our tests on 11 semiconductors with no atom heavier than tellurium, r²SCAN's split-off energies were typically 5% under the measured ones (in Carrier and Wei, arXiv:cond-mat/0403409), while its gaps are usually too narrow, and its spin splittings have had only one test against measurement (Sakano et al., arXiv:1205.3005)."}, "notes": ["The bands, and so the gap, were made self-consistent with spin–orbit coupling, with no atom moved.", "The crystal has an inversion, which with time reversal keeps every level twofold, so no band's spins are split.", "Coordinates of k are in the reciprocal axes of the conventional cell.", "The remaining notes are on the crystal's structure and ground state.", "r²SCAN binds monovalent Cu in halides too weakly against divalent Cu and the metal, by 0.3 to 0.5 eV for each Cu atom in our tests against measurement. So it makes the real CuCl, CuBr and CuI unstable, and halides with less Cu too stable.", "r²SCAN+rVV10 puts Cu's and Ag's filled d levels too high, so such a compound's gap is typically 1 to 2 eV too narrow, and can close.", "With spin–orbit coupling a gap in r²SCAN+rVV10 is usually too narrow, so it needn't be nearer the real one than the gap without."], "values": {"r²SCAN_gap_without_the_coupling_eV": 2.29, "r²SCAN_gap_with_the_coupling_eV": 2.18, "valence_top_at": "zone-boundary point k = (0.5, 0, −0.5)", "conduction_bottom_at": "zone-boundary point k = (0.5, 0, −0.5)", "valence_spin_splitting_meV": 0, "valence_spin_splitting_coefficient_α_eV_Å": 0, "conduction_spin_splitting_meV": 0, "conduction_spin_splitting_coefficient_α_eV_Å": 0}, "structure": {"cell": {"a": 9.098, "b": 4.113, "c": 9.268, "beta": 104.55}, "sites": [["Na", "2e", 0.1587, 0.25, 0.1399], ["Tl", "2e", 0.6952, 0.25, 0.2243], ["Cu", "2e", 0.5643, 0.25, 0.58], ["Br", "2e", 0.0506, 0.25, 0.8196], ["Br", "2e", 0.291, 0.25, 0.4694], ["Br", "2e", 0.6095, 0.25, 0.8547]], "relaxed_in": "r²SCAN+rVV10", "starting_structure": "a calculated one from the Alexandria database"}, "ground_state": {"method": "r²SCAN+rVV10", "program": "dft", "energy_above_hull_meV_per_atom": 33, "magnetic_order": "none"}, "notes_on_the_results": {"notes": ["Without the coupling, neither edge is a threefold level that lies clear of the other bands, so no split-off energy is given."]}, "run_times": {"this_property": ["r²SCAN single point, 2 runs (12 atoms): 13 s (30 k-points) and 30 s (112 k-points) on 4 vCPUs (Intel Xeon).", "r²SCAN single point with band energies (12 atoms, 30 k-points, bands at 84 k-points): 13 s on 16 vCPUs (Intel Xeon).", "r²SCAN single point with band energies (12 atoms, 30 k-points, bands at 19 k-points): 10 s on 4 vCPUs (Intel Xeon).", "r²SCAN+SOC single point with band energies (12 atoms, 30 k-points, with a search for the band edges over many further k-points): 21 s on 16 vCPUs (Intel Xeon).", "Together these used 13 vCPU-minutes."]}}